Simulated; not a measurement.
{"formula": "LiPa9O20", "space_group": "P-1", "property": "relaxed structure and formation energy", "method": {"name": "r²SCAN", "program": "dft", "known_error": "On compounds of Pa to Cm in our tests, with or without rVV10, it missed over 50 measured formation enthalpies by 0.07 to 0.08 eV per atom and 147 volumes by 2.2% on average. Its competing phases and elements may have used any of our builds. Put on one zero, their energies agreed within 0.13 meV per atom in nine of ten, but about one magnetic run in fifty ended in another state."}, "notes": ["A learned potential took the relaxation's first steps, and DFT finished it. No distortion of lower symmetry was looked for, except any that an order of spins or orbitals brings, so the crystal may be unstable against one.", "The values with spin–orbit coupling rest on a further run, with no atom moved and the spins started along c. All the others leave it out. With Pa to Cm we haven't tested the coupling's effect on the formation energy against measurement, and it can differ much between functionals and between programs.", "The hull is built from a list of measured and predicted phases of these elements, in the same method. Most of those were relaxed by a learned potential and then loosely by DFT, which in a few left the potential's cell as it was.", "In our tests the cohesive energies of Th to Cm missed by up to 1 eV per atom.", "The states at the Fermi level are averaged over about 0.1 eV.", "A label such as Pa1 counts that element's sites, in the structure's order.", "The formation energy is relative to bcc Li, tetragonal Pa and O₂ molecules.", "Our list of phases has no other structure of this formula, so none was compared.", "Few compounds of Pa have been made, so a missing competing phase is likelier than usual.", "A partly filled 5f shell has several states in r²SCAN, and a calculation can end in one that is up to 0.1 eV per atom above the lowest, with another gap and another ranking of the magnetic orders.", "The moments on protactinium are the spins alone, without the orbital moment, which opposes the spin and is usually as large or larger. The real moments on protactinium, and their order, may be quite different, or they may vanish.", "Protactinium has no stable isotope, so this crystal is radioactive.", "r²SCAN can give a metal moments that are too large, or that the real one lacks, and can choose the wrong order."], "caution": "Some of these results are doubtful; see the notes after them.", "values": {"formation_energy_eV_per_atom": -3.801, "energy_above_hull_meV_per_atom": 0, "cohesive_energy_eV_per_atom": 7.66, "band_gap_eV": 0.0, "states_at_fermi_level_per_eV_per_atom": 0.37, "unenhanced_sommerfeld_coefficient_mJ_per_K2_per_mol_of_atoms": 0.88, "density_g_per_cm3": 9.94, "volume_Å3_per_atom": 13.4, "magnetic_order": "ferromagnetic", "kind_of_order_is_decided_in_this_method": true, "net_moment_μB_per_formula_unit": 6.0, "formation_energy_with_spin_orbit_eV_per_atom": -3.82, "band_gap_with_spin_orbit_eV": 0.0, "states_at_fermi_level_with_spin_orbit_per_eV_per_atom": 0.67, "dimensions_of_bonding": 3, "is_polar": false, "nearest_neighbours_Å": {"Pa–O": 2.25, "Li–O": 2.46}, "neighbours": {"Li": "8 O at 2.46 to 2.54 Å [LiO₈ cube]", "Pa1, Pa2, Pa3 and Pa5": "8 O at 2.26 to 2.44 Å [PaO₈ cube]", "Pa4": "8 O at 2.25 to 2.37 Å [PaO₈ cube]", "O1, O2, O6 and O8": "3 Pa at 2.25 to 2.33 Å and 1 Li at 2.46 to 2.54 Å", "O3, O4, O5, O9 and O10": "4 Pa at 2.33 to 2.44 Å", "O7": "4 Pa at 2.33 to 2.39 Å"}, "shortest_distances_of_other_pairs_Å": {"Li–Pa": 3.78, "Pa–Pa": 3.78}, "lowest_mixture_of_other_formulas": [{"formula": "PaO2", "space_group": "Fm-3m", "share_of_atoms": 0.5, "formation_energy_eV_per_atom": -3.833, "structure_is_from": "the Materials Project"}, {"formula": "LiPa4O10", "space_group": "I4/m", "share_of_atoms": 0.5, "formation_energy_eV_per_atom": -3.741, "structure_is_from": "Alexandria"}], "energy_above_that_mixture_meV_per_atom": -14}, "structure": {"cell": {"a": 6.664, "b": 7.688, "c": 8.593, "alpha": 102.92, "beta": 97.37, "gamma": 106.8}, "sites": [["Li", "1a", 0, 0, 0], ["Pa", "1c", 0, 0.5, 0], ["Pa", "2i", 0.1989, 0.3963, 0.3948], ["Pa", "2i", 0.1993, 0.9013, 0.3948], ["Pa", "2i", 0.3925, 0.2953, 0.8028], ["Pa", "2i", 0.4004, 0.8034, 0.8032], ["O", "2i", 0.0496, 0.239, 0.8415], ["O", "2i", 0.0539, 0.7033, 0.8375], ["O", "2i", 0.1469, 0.1712, 0.5487], ["O", "2i", 0.1484, 0.6748, 0.5407], ["O", "2i", 0.2624, 0.6287, 0.2485], ["O", "2i", 0.2651, 0.1312, 0.2619], ["O", "2i", 0.3559, 0.5747, 0.9521], ["O", "2i", 0.3641, 0.0785, 0.9444], ["O", "2i", 0.441, 0.5198, 0.6493], ["O", "2i", 0.4451, 0.0253, 0.6464]], "relaxed_in": "r²SCAN", "before_relaxation": {"source": "a guess, made by putting other elements into another crystal's structure, and relaxing or resizing it with learned potentials", "space_group": "P-1", "cell": {"a": 6.637, "b": 7.662, "c": 8.559, "alpha": 102.85, "beta": 97.39, "gamma": 106.83}, "sites": [["Li", "1a", 0, 0, 0], ["Pa", "1c", 0, 0.5, 0], ["Pa", "2i", 0.1986, 0.3963, 0.3948], ["Pa", "2i", 0.1999, 0.9008, 0.3935], ["Pa", "2i", 0.3901, 0.2946, 0.8019], ["Pa", "2i", 0.4005, 0.8031, 0.8032], ["O", "2i", 0.0486, 0.2367, 0.844], ["O", "2i", 0.0531, 0.7061, 0.8391], ["O", "2i", 0.1454, 0.1721, 0.5485], ["O", "2i", 0.1499, 0.6744, 0.5424], ["O", "2i", 0.2606, 0.6277, 0.2475], ["O", "2i", 0.2653, 0.1323, 0.2614], ["O", "2i", 0.3548, 0.5748, 0.951], ["O", "2i", 0.3636, 0.0782, 0.9457], ["O", "2i", 0.4426, 0.5195, 0.6486], ["O", "2i", 0.4443, 0.0248, 0.6466]]}}, "notes_on_the_results": {"notes": ["Through its 8 O, Li shares edges with 12 Pa. Through their 8 O, Pa1 and Pa5 each share edges with 2 Li and 10 Pa. Through their 8 O, Pa2 to Pa4 each share edges with 1 Li and 11 Pa.", "The relaxed crystal is itself among the listed phases, one built by analogy with a form of CeTh₉O₂₀.", "r²SCAN puts the filled 5f levels of protactinium too high and the empty ones too low, which can close a gap, and then makes its magnetic order unreliable. Such salts are usually insulators, so the real crystal may well have a gap.", "Spin–orbit coupling's change in the states at the Fermi level is so large that it may come from a sharp peak in the density of states, and is then unreliable.", "Spin–orbit coupling takes its largest spin moment from 0.56 to 0.37 μB."]}, "run_times": {"relaxation_and_ground_state": ["The learned potential PET-MAD, first guess at the structure, which DFT may not use (30 atoms): 12 s on 4 vCPUs (AMD EPYC).", "r²SCAN single point, 49 runs: from 9 s (30 atoms, 60 k-points, light settings) to 4.2 min (120 atoms, 15 k-points, spin-polarised, light settings) on 16 vCPUs, summing to 41 min.", "r²SCAN single point (120 atoms, 144 k-points, spin-polarised): 30 min on 32 vCPUs (Intel Xeon).", "r²SCAN relaxation, 8 runs (spin-polarised): from 1.9 min (30 atoms, 120 k-points, 5 steps) to 42 min (120 atoms, 30 k-points, 11 steps) on 16 vCPUs, summing to 80 min.", "r²SCAN relaxation (60 atoms, 288 k-points, spin-polarised, 2 steps): 7.3 min on 32 vCPUs (Intel Xeon).", "r²SCAN single point with band energies, 3 runs (30 atoms, 576 k-points, spin-polarised): from 6.5 min (bands at 157 k-points) to 9.7 min (bands at 68 k-points) on 16 vCPUs (Intel Xeon), summing to 24 min.", "r²SCAN single point with density of states (30 atoms, 60 k-points, 480-point k-mesh for the density of states, spin-polarised): 59 s on 16 vCPUs (Intel Xeon).", "r²SCAN+SOC single point with density of states (30 atoms, 60 k-points, 480-point k-mesh for the density of states): 5.3 min on 16 vCPUs (Intel Xeon).", "Together these used 60 vCPU-hours."]}}